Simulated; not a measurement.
{"formula": "Na3LiRuO5", "space_group": "P-1", "property": "refractive index and optical absorption", "method": {"name": "r²SCAN by independent particles, moved to HSE06's gap, without excitons, local fields, phonons or spin–orbit coupling", "program": "dft", "known_error": "We have no test on magnets, and in our tests on 54 other crystals with direct gaps over 1.2 eV, it missed the refractive index measured below the gap by 3% on average."}, "notes": ["The onsets share the error of HSE06's gap. In our one test on a magnet of a 4d or 5d metal HSE06's gap was about 2 eV wider than the measured one, and in 44 magnetic insulators of 3d metals it missed by 0.7 eV on average.", "The remaining notes are on the crystal's structure and ground state.", "r²SCAN can choose the wrong magnetic order, or give one to a crystal that really has none."], "caution": "Some of these results are doubtful; see the notes after them.", "values": {"refractive_index_at_long_wavelengths": 2.48, "electronic_permittivity": 6.17, "refractive_index_at_589_nm": 1.77, "refractive_index_at_589_nm_by_polarisation": {"at 34° from c": 1.16, "at 55° from a": 1.75, "at 36° from b": 2.23}, "birefringence_at_long_wavelengths": 0.482, "birefringence_at_589_nm": 1.072, "abbe_number": null, "onset_of_direct_absorption_at_1_per_μm_eV": 1.56, "onset_above_band_gap_eV": 0.0, "onset_of_direct_absorption_at_10_per_μm_eV": 1.58, "direct_absorption_at_589_nm_per_μm": 0, "efficiency_of_an_ideal_solar_cell_0.5_μm_thick_by_direct_absorption_percent": 25.6}, "structure": {"cell": {"a": 5.607, "b": 6.003, "c": 7.286, "alpha": 76.65, "beta": 72.33, "gamma": 72.9}, "sites": [["Na", "2i", 0.017, 0.2462, 0.497], ["Na", "2i", 0.1768, 0.0537, 0.1083], ["Na", "2i", 0.1994, 0.5497, 0.1049], ["Li", "2i", 0.3918, 0.8601, 0.6628], ["Ru", "2i", 0.3999, 0.341, 0.7026], ["O", "2i", 0.1506, 0.1561, 0.7809], ["O", "2i", 0.151, 0.6186, 0.771], ["O", "2i", 0.3461, 0.9194, 0.395], ["O", "2i", 0.3467, 0.4454, 0.4239], ["O", "2i", 0.4837, 0.2687, 0.9364]], "relaxed_in": "r²SCAN", "starting_structure": "a guess, made by putting other elements into another crystal's structure, and relaxing or resizing it with learned potentials"}, "ground_state": {"method": "r²SCAN", "program": "dft", "energy_above_hull_meV_per_atom": 0, "magnetic_order": "antiferromagnetic"}, "notes_on_the_results": {"notes": ["Every transition is moved up by 1.28 eV, which makes the least direct gap 1.56 eV, as in HSE06. That is also its band gap, to within 0.02 eV.", "The transition across r²SCAN's least direct gap is weak: its Kane energy 2|p|²/m is 0.03 eV, as a mean over polarisations. No transition at that point up to 3.0 eV higher has a mean Kane energy of 1 eV. But absorption is strong just above that gap, so the transition across the least direct gap doesn't describe the edge.", "Some polarisation reaches 1 per μm at 1.56 eV, and at 1.65 eV all of them do, a spread of 0.10 eV. The first polarisation lies at 47° from b and the last at 39° from b, 86° apart.", "Up to 9 eV, the mean ε₂, smoothed by 0.1 eV, has 7 peaks, of which the lowest in energy and the most prominent are 7.8 at 1.8 eV, 4.8 at 2.9 eV, 7.7 at 4.0 eV and 5.6 at 7.2 eV.", "The mean index doesn't rise from 656 nm to 486, where it is 2.75 and 2.39, so it has no Abbe number.", "Sunlight (AM1.5G) offers 27.1 mA/cm² above the band gap of 1.55 eV, of which a film 500 nm thick on a mirror, with no reflection at its front, absorbs 22.2. With only the radiative loss of a perfect absorber with that gap, a film's efficiency would be 25.6%. That is as uncertain as the absorption near the edge.", "The shift exceeds the gap that it corrects, so the strength of the absorption near the edge is uncertain. Where that absorption is strong, the index is uncertain too, even at long wavelengths. In a magnet one shift for all transitions is crude, and those within an ion's own shell, which colour many such crystals, are missing.", "HSE06 can hold up moments and open a false gap in a compound of a 4d or 5d metal that is really a metal, as many ruthenates and molybdates are.", "The remaining notes are on the crystal's structure and ground state.", "Without a U, the gap in r²SCAN of a compound with moments on an open d shell can be several times too narrow.", "The ground state leaves out spin–orbit coupling, which is strong on Ru, and can change or remove the moments, and with them the order and any gap."]}, "run_times": {"this_property": ["HSE06 single point with band energies (40 atoms, 18 k-points, bands at 8 k-points, spin-polarised): 2.3 min on 16 vCPUs (AMD EPYC).", "r²SCAN single point with independent-particle optics (40 atoms, 210 k-points, 275 bands, k·p interpolation between the k-points, spin-polarised): 5.5 min on 16 vCPUs (AMD EPYC).", "r²SCAN single point with independent-particle optics (40 atoms, 210 k-points, 1 k-point for the optics, 65 empty bands, spin-polarised): 3.4 min on 16 vCPUs (AMD EPYC).", "Together these used 3.0 vCPU-hours."]}}